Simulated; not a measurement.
{"step": "Zr(C2H4)Br3* → ZrBr3* + C2H4*", "face": "D0₂₃-ZrAl₃(110)", "about": "Part of a network of reactions for the thermal atomic layer deposition of ZrAl3 on itself. The slab was cut from the crystal at rev-vdW-DF2's lattice (a = 4.007, c = 17.296 Å), and is 8.6 Å thick, with its lowest 57% of atoms held and Al outermost. In rev-vdW-DF2 it had the lowest surface energy of 26 endings of 5 low-index faces that aren't polar, each in its smallest cell, at chemical potentials midway between those of the film's equilibria with its two neighbouring solids. In rev-vdW-DF2's tests of this slab with Cl, CO and an adatom, a finer k-mesh than the energies' moved an energy of adsorption by up to 0.03 eV (1.9%), a wider cell (where the site was the same) by 0.01 eV (0.7%), and more held layers by 0.05 eV (3.6%), where the percentages are of those energies' mean size. The film is taken to be this form of the crystal, though it may grow in another, or be amorphous.", "method": "Plane-wave PAW DFT in our DFT code. rev-vdW-DF2 made the structures and vibrations, from starts that learned potentials proposed, and r²SCAN+rVV10, optB88-vdW and RPBE are single points on those structures. optB88-vdW is close kin to rev-vdW-DF2, so their agreement shows little, and RPBE has no dispersion, so it binds large fragments too weakly. A star marks what is adsorbed. Each fragment is alone in its cell on a clean face, where a film that grows is crowded and rough. Energies are electronic, with no zero-point energy unless they say so. The slab is Al66Zr18, with its lowest 48 atoms held, in a cell of 1.47 nm² by 25 Å, with a dipole correction. Its k-mesh is 2×2 shifted for structures and 3×3 shifted for energies, which are extrapolated from a Gaussian smearing of 0.2 eV. Each energy had a search for lower electronic states. rev-vdW-DF2's also tested for a magnet, and the other methods have spin only where it found one. Wavenumbers are with the slab held still, so by the reduced mass the stretch of a bond to one of its atoms is too low, by up to about half where that atom is much the lighter. Reactants and products are each at their lowest found, and apart, from runs that aren't among those timed here. Atoms count as bonded within 1.22 times the sum of their covalent radii plus 0.1 Å, and hollows of different stacking aren't told apart.", "search": "The learned potential PET-MAD began 32 scans, and refined the lowest, which it also tried at 24 other places. Another learned potential climbed from 32 copies of the lowest tops. DFT tried 3 of the lowest paths, and a lower one may exist. Moves between sites and conformers are taken to be faster than the step. One calculator jumped between all these structures, which is the likely cause of any warning on its trajectory's energy.", "known_errors": ["Against 15 barriers of small molecules on Ru, Rh, Ir and NiAl, derived from measurements (three are those of functionals that match molecular beams, one of them RPBE), the mean absolute error was 0.41 eV (46% of the mean size) in rev-vdW-DF2, 0.50 (55%) in r²SCAN+rVV10, 0.35 (39%) in optB88-vdW and 0.16 (18%) in RPBE. On average rev-vdW-DF2 put the 7 from the gas 0.56 eV (77%) too low, the 5 splittings on the surface 0.29 eV (31%) too low and the 3 recombinations 0.28 eV (22%) too high. In rev-vdW-DF2, 29 differences between them of over 0.2 eV (0.87 on average) were 58% off, and 86% had the right sign. So rev-vdW-DF2 missed our pass mark (0.2 eV and 25%, with differences under 50% off and 85% right in sign). RPBE met it. Trends between faces are barely tested. No measured case had a halogen, a precursor or a large ligand, or was on Mo or a silicide.", "In all 26 whole reactions that were checked against tabulated enthalpies (of metal halides, carbonyls and RuO₄), all four methods put the way from the gaseous precursor to the film too far uphill, by a mean 1.6 to 1.9 eV a molecule (47% to 57% of the mean size). Their spread doesn't show this error, and how it's shared among the steps is unknown.", "A random 162 steps were searched again on PET-MAD alone, about three times as hard and from another seed. In rev-vdW-DF2 its top was over 0.1 eV lower (about 14% of a typical barrier) in 24, and that much higher in 11. Only 10 of the lower ones were converged saddles that lead to the products, and those were at most 0.5 eV lower.", "As a test of the program alone, VASP made r²SCAN+rVV10 single points on the same structures for 1099 steps of smaller fragments without spin. Its barriers differed from our DFT code's by a mean 0.004 eV (0.6% of their mean size), and by at most 0.03."], "outcome": "The top is a saddle that was converged on DFT's forces, with a negative curvature along its mode. DFT relaxations from its two sides gave the structures before and after it. Those could stop at 0.05 eV/Å, so either may be a shelf and no true minimum.", "top_above_the_reactants_eV": {"rev-vdW-DF2": 0.88, "r²SCAN+rVV10": 1.02, "optB88-vdW": 0.82, "RPBE": 0.66, "range": "0.36 eV, 43% of their mean size (0.20 eV without RPBE)"}, "reaction_energy_eV": {"rev-vdW-DF2": 0.51, "r²SCAN+rVV10": 0.66, "optB88-vdW": 0.47, "RPBE": 0.28, "range": "0.38 eV, 79% of their mean size (0.19 eV without RPBE)", "signs": "agree"}, "rates": {"about": "By transition-state theory, at kT/h over the highest in free energy of the top and the two sides, with no tunnelling, diffusion or count of equivalent paths. Where two fragments meet, a constant is per site, and is to be multiplied by both coverages. The adsorbate's atoms vibrate harmonically on a rigid slab, with imaginary modes and those under 50 cm⁻¹ raised to that, which understates the entropy of what is loosely bound.", "°C": [200, 300, 400], "forward": {"rev-vdW-DF2_zero_point_change_to_the_top_eV": 0.0, "rev-vdW-DF2_prefactor_over_the_top_at_300_°C_per_s": "1.6e+13", "log10_rate_constant_per_s": {"rev-vdW-DF2": [3.8, 5.5, 6.6], "r²SCAN+rVV10": [2.3, 4.3, 5.6], "optB88-vdW": [4.5, 6.0, 7.1], "RPBE": [6.2, 7.4, 8.3], "range": [3.9, 3.1, 2.7], "range_without_RPBE": [2.2, 1.7, 1.5]}}, "backward": {"rev-vdW-DF2_zero_point_change_to_the_top_eV": -0.01, "rev-vdW-DF2_prefactor_over_the_top_at_300_°C_per_s": "3.3e+12", "log10_rate_constant_per_s": {"rev-vdW-DF2": [8.6, 9.3, 9.8], "r²SCAN+rVV10": [8.7, 9.4, 9.9], "optB88-vdW": [8.9, 9.5, 10.0], "RPBE": [8.6, 9.3, 9.8], "range": [0.3, 0.2, 0.2], "range_without_RPBE": [0.3, 0.2, 0.2]}}}, "in_rev-vdW-DF2": {"apart": {"Zr(C2H4)Br3*": "Zr to 4 Al and 1 Zr; Br to 1 Al (×3); C to 1 Al (×2)", "ZrBr3*": "Zr to 4 Al and 1 Zr; Br to 1 Al (×3)", "C2H4*": "C to 1 Al (×2)"}, "along_the_path": {"before": {"eV_against_the_top_on_the_structures_mesh": -0.87, "parting_Zr1–C8_Å": 2.53, "bonded": "Zr to 4 Al and 1 Zr; Br to 1 Al (×3); C to 1 Al (×2)"}, "top": {"eV_against_the_top_on_the_structures_mesh": 0.0, "parting_Zr1–C8_Å": 4.54, "bonded": "Zr to 3 Al and 1 Zr; Br to 1 Al (×2); C to 1 Al (×2)"}, "after": {"eV_against_the_top_on_the_structures_mesh": -0.25, "parting_Zr1–C8_Å": 5.58, "bonded": "Zr to 5 Al; Br to 1 Al (×3); C to 1 Al (×2)"}}, "at_the_top": {"bonds_to_the_slab_Å": {"Zr1–Al(s)": [2.77, 3.02, 3.13], "Zr1–Zr(s)": [3.35], "Br3–Al(s)": [2.63], "Br4–Al(s)": [2.69], "C5–Al(s)": [2.0], "C8–Al(s)": [2.0]}, "own_bonds_Å": {"Zr1–Br2": 2.54, "Zr1–Br3": 2.65, "Zr1–Br4": 2.68, "C5–C8": 1.54}, "bader_charge_e": "not given, as its basins were doubtful", "work_function_eV": {"clean": 4.21, "with_it": 4.55}, "d_band_centre_of_the_bonded_atoms_when_clean_eV": 1.24, "largest_move_of_a_slab_atom_Å": 0.29, "wavenumbers_cm-1": "19i 29 37 43 44 67 77 89 92 113 136 183 198 208 240 435 477 555 623 951 955 980 1106 1193 1378 1382 2891 2907 2937 2957", "structure_Å": "Zr1 0.00 0.00 1.53; Br2 2.08 0.68 2.81; Br3 -1.91 1.49 2.62; Br4 -0.75 -2.41 2.43; C5 1.87 5.17 2.02; H6 2.68 4.43 2.19; H7 1.97 5.94 2.80; C8 0.50 4.48 2.04; H9 -0.30 5.22 2.23; H10 0.42 3.71 2.83; Zr(s) 0.63 1.36 -1.47; Al(s) -1.33 -0.69 -1.22; Al(s) -1.86 1.82 0.00; Al(s) 1.38 -1.30 -0.48; Al(s) -0.67 -3.21 -0.14; Al(s) 2.29 5.97 0.23; Al(s) 0.06 3.73 0.23"}}, "run_times": ["a search for a fragment's poses with the learned potential PET-MAD (94 atoms): 563 s on 16 vCPUs (AMD EPYC).", "a search for a step's saddles with the learned potential PET-MAD (94 atoms): 1,535 s on 16 vCPUs (Intel Xeon).", "rev-vdW-DF2 search for a saddle and its ends in our DFT code, with the learned potential PET-MAD choosing the steps, 2 runs (94 atoms): 591 to 839 s each on 16 vCPUs (AMD EPYC, Intel Xeon).", "rev-vdW-DF2 relaxation of a slab in our DFT code (84 atoms): 34 s on 16 vCPUs (Intel Xeon).", "rev-vdW-DF2 single point on a slab in our DFT code, with a search for lower electronic states, 3 runs (84 to 94 atoms): 63 to 339 s each on 16 vCPUs (AMD EPYC, Intel Xeon).", "r²SCAN+rVV10 single point on a slab in our DFT code, with a search for lower electronic states, 2 runs (84 to 94 atoms): 99 to 586 s each on 16 vCPUs (AMD EPYC, Intel Xeon).", "optB88-vdW single point on a slab in our DFT code, with a search for lower electronic states, 2 runs (84 to 94 atoms): 51 to 56 s each on 16 vCPUs (AMD EPYC).", "RPBE single point on a slab in our DFT code, with a search for lower electronic states, 2 runs (84 to 94 atoms): 31 to 62 s each on 16 vCPUs (AMD EPYC).", "searches for saddles and their ends with a learned potential, and not DFT (94 atoms): 26 s on one shared H100.", "rev-vdW-DF2 force constants of an adsorbate by finite differences in our DFT code, 2 runs (94 atoms): 378 to 914 s each on 16 vCPUs (AMD EPYC, Intel Xeon)."]}